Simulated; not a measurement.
{"material": "amorphous Si₆₁Al₂₅B₁₄ oxide", "family": "silicate glasses and oxynitrides", "design": {"base": "Si", "second": "Al", "second_percent": 25, "third": "B", "third_percent": 14, "fourth": null, "fourth_percent": 0, "nitrogen": 0}, "nominal_atomic_percent": {"Al": 8.91, "B": 4.99, "O": 64.35, "Si": 21.75}, "method": "One cell of this glass, which learned potentials quenched from the melt and DFT then relaxed. One cell's values scatter about the glass's. Springs kept the hot anions from pairing. So fast a quench leaves more disorder than a real glass has, and the composition may really crystallise or unmix. VASP then calculated the cells in r²SCAN+rVV10 at one k-point, without spin. A cell counts as relaxed if no force is over 0.15 eV/Å. A learned potential proposes how the ions follow a strain or a field, and directions in which it slides are pinned. That can leave one cell's modulus a fifth too high. The moduli are Voigt's averages, an upper bound. Neighbours are counted within 1.32 times the cation's usual distance to its three nearest anions, and their means are over the cations. The mean bond length averages each kind of bond's median. The formation energy is from the elements' crystals and molecules, whose runs had their own cutoff and k-meshes, with no correction. The electrons' responses are plain r²SCAN's. The spectrum is of independent electrons on a finer mesh, with the empty bands raised by HSE06's shift. Tauc's line is fitted where α is 30,000 to 200,000 per cm, and no gap is given where it ends well below the cells' lowest transitions. The index is at 633 nm, from ε∞ in a finite field, with that spectrum's dispersion.", "check_against_measurements": {"summary": "Against measurements on dense films and bulk glasses of oxides and oxynitrides, this method's mean error, and its root-mean-square error in a change, were: density 1% low and 5% (45 cases); Young's modulus 18% low and 21% (29 cases); index 1% high and 3% (34 cases); dielectric constant κ 3% low and 37% (76 cases); Tauc gap 13% low and 23% (31 cases, and 1 with no value). Over amorphous materials of all sorts, they were 1% high and 2% for 50 bond lengths, and 1% high and 13% for 53 coordination numbers. No formation energy or thermal conductivity was compared.", "properties": {"density": {"bar": "met", "least_change_taken_as_resolved": "12%"}, "Young's modulus": {"bar": "missed, with an error in a change of 21% (23% among films), against a bar of 11% and 64% for predicting no change", "least_change_taken_as_resolved": "26%"}, "refractive index": {"bar": "missed, with an error in a change of 4.1% among films, against a bar of 3.5% and 19% for predicting no change", "least_change_taken_as_resolved": "7%"}, "dielectric constant κ": {"bar": "missed, with an error in a change of 37% (45% among films), against a bar of 15% and 90% for predicting no change", "least_change_taken_as_resolved": "57%"}, "Tauc gap": {"bar": "missed, with an error in a change of 23%, against a bar of 9% and 39% for predicting no change", "least_change_taken_as_resolved": "26%"}, "mean bond length": {"bar": "missed, with an error in a change of 2.7% among films, against a bar of 2% and 22% for predicting no change", "least_change_taken_as_resolved": "4%"}, "mean coordination number": {"bar": "missed, with an error in a change of 13% (15% among films), against a bar of 10% and 69% for predicting no change", "least_change_taken_as_resolved": "17%"}}}, "atoms_in_the_cell": {"Al": 9, "B": 5, "O": 65, "Si": 22}, "density_g_per_cm3": 2.36, "youngs_modulus_gpa": 73.628, "mean_coordination": 3.917, "mean_bond_length_angstrom": 1.639, "formation_energy_ev_per_atom": -2.965, "static_dielectric_constant": 4.544, "refractive_index": 1.507, "tauc_gap_ev": 6.923, "bulk_modulus_gpa": 46.312, "shear_modulus_gpa": 29.808, "electronic_dielectric_constant": 2.245, "hse06_gap_between_levels_at_gamma_ev": 6.574, "failures": [], "structure_from_the_learned_potential": {"cubic_cell_side_angstrom": 11.129, "positions_angstrom": {"Al": [[2.879, 2.771, 7.022], [4.621, 4.94, 6.724], [8.831, 1.024, 5.69], [0.882, 0.228, 6.283], [4.355, 8.55, 3.549], [0.373, 2.632, 5.048], [4.537, 7.34, 9.159], [6.967, 10.12, 5.699], [3.417, 10.472, 5.812]], "B": [[5.606, 10.421, 2.027], [3.693, 4.815, 8.983], [6.632, 4.965, 4.834], [8.095, 6.264, 3.401], [9.338, 8.297, 9.164]], "O": [[11.115, 5.691, 8.039], [2.865, 6.613, 0.774], [1.557, 1.94, 6.239], [7.038, 3.5, 8.49], [2.787, 8.91, 3.054], [6.603, 8.419, 5.56], [9.321, 9.455, 9.879], [3.359, 4.578, 10.263], [4.706, 6.439, 5.891], [10.446, 6.514, 5.662], [6.415, 4.485, 6.176], [7.259, 6.104, 2.335], [6.834, 0.956, 8.785], [10.537, 1.13, 5.333], [3.537, 2.509, 3.202], [0.967, 2.831, 3.444], [9.196, 7.06, 3.38], [2.23, 0.423, 9.936], [0.58, 2.408, 10.119], [7.572, 0.29, 4.495], [2.863, 7.641, 9.494], [7.581, 8.758, 0.638], [8.171, 2.494, 6.253], [5.286, 9.885, 0.81], [5.819, 10.634, 6.918], [10.997, 10.281, 7.173], [2.394, 4.193, 1.584], [2.528, 10.826, 7.324], [5.47, 7.575, 10.586], [4.769, 5.597, 8.568], [6.67, 9.654, 9.543], [9.178, 2.245, 9.245], [8.516, 0.107, 0.62], [3.628, 1.87, 8.243], [0.754, 10.347, 2.559], [9.742, 2.503, 0.671], [5.682, 4.791, 3.905], [7.278, 2.324, 11.013], [4.877, 7.055, 2.992], [1.437, 8.815, 0.368], [9.26, 8.35, 7.799], [8.838, 4.921, 7.14], [5.079, 8.207, 7.784], [8.066, 1.996, 2.526], [4.022, 3.373, 5.745], [9.555, 8.927, 5.274], [4.917, 5.005, 1.336], [10.068, 9.142, 1.219], [9.462, 7.059, 9.725], [0.731, 6.476, 10.458], [1.73, 10.345, 5.013], [7.819, 5.576, 4.594], [4.487, 10.721, 9.137], [1.988, 1.696, 1.184], [4.11, 8.899, 5.372], [5.501, 9.801, 3.218], [10.105, 4.549, 10.174], [8.465, 10.665, 6.646], [0.475, 8.127, 3.963], [6.075, 0.584, 2.09], [0.192, 0.051, 0.208], [5.946, 2.251, 4.182], [4.027, 0.811, 5.17], [3.091, 4.378, 7.787], [10.984, 4.013, 5.905]], "Si": [[8.368, 1.688, 0.944], [1.431, 9.405, 3.669], [10.193, 7.621, 4.545], [3.195, 0.398, 8.675], [0.394, 9.827, 1.07], [3.405, 5.101, 0.719], [6.864, 1.257, 3.325], [5.66, 5.767, 2.559], [10.64, 5.949, 9.573], [7.539, 2.236, 9.408], [1.982, 7.444, 10.815], [1.27, 1.189, 10.959], [9.663, 9.527, 6.787], [7.71, 3.799, 7.042], [6.186, 8.942, 10.949], [5.197, 7.935, 6.231], [10.202, 2.959, 10.31], [2.162, 2.795, 2.375], [4.366, 2.238, 4.544], [5.984, 10.729, 8.542], [8.859, 9.674, 0.304], [10.361, 5.264, 6.662]]}}, "structure_relaxed_by_dft": {"cubic_cell_side_angstrom": 11.121, "positions_angstrom": {"Al": [[2.877, 2.766, 7.013], [4.609, 4.933, 6.712], [8.819, 1.025, 5.682], [0.883, 0.224, 6.281], [4.355, 8.535, 3.544], [0.363, 2.629, 5.052], [4.547, 7.328, 9.154], [6.965, 10.113, 5.691], [3.416, 10.459, 5.801]], "B": [[5.595, 10.414, 2.024], [3.677, 4.808, 8.977], [6.623, 4.954, 4.823], [8.095, 6.248, 3.387], [9.323, 8.295, 9.162]], "O": [[11.104, 5.688, 8.04], [2.862, 6.611, 0.776], [1.547, 1.936, 6.245], [7.025, 3.488, 8.486], [2.789, 8.907, 3.055], [6.61, 8.411, 5.563], [9.314, 9.455, 9.882], [3.339, 4.571, 10.256], [4.703, 6.431, 5.878], [10.433, 6.523, 5.668], [6.399, 4.475, 6.169], [7.258, 6.082, 2.318], [6.847, 0.942, 8.796], [10.527, 1.123, 5.329], [3.543, 2.506, 3.189], [0.971, 2.817, 3.451], [9.185, 7.062, 3.378], [2.24, 0.435, 9.925], [0.588, 2.416, 10.108], [7.561, 0.29, 4.493], [2.879, 7.65, 9.495], [7.576, 8.751, 0.649], [8.162, 2.495, 6.244], [5.283, 9.876, 0.803], [5.82, 10.631, 6.913], [10.991, 10.279, 7.18], [2.381, 4.196, 1.59], [2.537, 10.812, 7.317], [5.474, 7.553, 10.586], [4.755, 5.591, 8.557], [6.671, 9.625, 9.532], [9.179, 2.247, 9.242], [8.506, 0.109, 0.633], [3.651, 1.862, 8.219], [0.761, 10.357, 2.558], [9.751, 2.495, 0.678], [5.668, 4.785, 3.892], [7.279, 2.332, 11.016], [4.886, 7.052, 2.967], [1.444, 8.821, 0.374], [9.241, 8.358, 7.796], [8.82, 4.926, 7.142], [5.078, 8.199, 7.779], [8.06, 1.998, 2.532], [4.011, 3.37, 5.734], [9.549, 8.937, 5.268], [4.911, 4.99, 1.319], [10.066, 9.145, 1.231], [9.444, 7.054, 9.72], [0.734, 6.491, 10.441], [1.73, 10.336, 5.013], [7.816, 5.558, 4.584], [4.494, 10.705, 9.14], [1.992, 1.696, 1.181], [4.113, 8.89, 5.366], [5.5, 9.787, 3.216], [10.1, 4.554, 10.184], [8.454, 10.666, 6.643], [0.471, 8.126, 3.955], [6.054, 0.591, 2.095], [0.192, 0.057, 0.195], [5.946, 2.259, 4.189], [4.022, 0.803, 5.157], [3.077, 4.366, 7.779], [10.968, 4.01, 5.907]], "Si": [[8.37, 1.692, 0.952], [1.43, 9.402, 3.666], [10.179, 7.621, 4.54], [3.209, 0.394, 8.666], [0.397, 9.833, 1.069], [3.393, 5.094, 0.717], [6.854, 1.26, 3.326], [5.658, 5.754, 2.539], [10.628, 5.952, 9.575], [7.539, 2.233, 9.408], [1.986, 7.45, 10.809], [1.275, 1.195, 10.947], [9.654, 9.53, 6.784], [7.694, 3.798, 7.037], [6.185, 8.925, 10.945], [5.2, 7.924, 6.226], [10.202, 2.964, 10.31], [2.161, 2.793, 2.377], [4.362, 2.235, 4.537], [5.991, 10.713, 8.538], [8.853, 9.67, 0.315], [10.345, 5.265, 6.661]]}}, "run_times": ["melt and quench on the learned potential PET-MAD-S 1.6 (with VASP's single points, to correct its pressure), 6 runs (101 atoms): 3,156 to 5,636 s each on 4 vCPUs (AMD EPYC, Intel Xeon).", "r²SCAN+rVV10 relaxation in VASP, 6 runs (101 atoms): 254 to 665 s each on 16 vCPUs (AMD EPYC).", "r²SCAN response to a field in VASP, 4 runs (101 atoms): 656 to 2,506 s each on 16 vCPUs (AMD EPYC, Intel Xeon).", "r²SCAN+rVV10 force constants in VASP, 4 runs (101 atoms): 476 to 763 s each on 16 vCPUs (AMD EPYC).", "r²SCAN+rVV10 elastic constants in VASP, 6 runs (101 atoms): 714 to 1,279 s each on 16 vCPUs (AMD EPYC, Intel Xeon).", "HSE06 levels in VASP, 4 runs (101 atoms): 89 to 156 s each on 16 vCPUs (AMD EPYC, Intel Xeon).", "r²SCAN optical spectrum in VASP, 4 runs (101 atoms): 454 to 1,064 s each on 16 vCPUs (AMD EPYC).", "r²SCAN response to a field in VASP (again, by damped steps, as the Born charges had missed their sum rule) (101 atoms): 2,555 s on 16 vCPUs (AMD EPYC)."]}